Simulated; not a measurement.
{"formula": "LaRuIrGa2", "space_group": "I-4m2", "property": "orbital make-up of the electronic states", "method": {"name": "r²SCAN, with Löwdin's projections of the states", "program": "our DFT code", "known_error": "In our tests on 61 crystals, our DFT code and VASP agreed within 0.05 eV on a centre and 1 point on a share nine times in ten, but another choice of orbitals often changes a share by 10 to 60% of itself, and typically moves a centre by 0.1 eV, or by 0.3 for an early metal's d and 0.7 for a metal's p."}, "notes": ["Our DFT code projects the states on free atoms' orbitals, made orthogonal by Löwdin's method, and our own script averages over energy, so counts and shares are approximate.", "A shell's centre is the mean energy of the middle 80% of its filled states, over all its element's atoms, and its marks are the means around their 10% and 90% points. Its count includes its share of the bonds, so a formally empty shell has one too.", "Energies are from the Fermi level, and states are counted down to −12 eV, or −17 for La 5d, Ga 4s and Ga 4p. A shell may have gaps between its marks, so its centre is a mean and needn't be a level. Weight in a distant band can pull a mark far out, and the centre too.", "Densities of states are of both spins, and are converged to about 5%, except beside narrow peaks and in dips. Those at the Fermi level are averaged over about 0.1 eV, so beside a steep edge they take in its tail.", "The rest of the states lies in shells that aren't named, such as most elements' outer s, or in no orbital, as between the atoms. Most metals' empty p shells aren't projected on, so their neighbours' counts and shares take in part of that weight.", "The d shell of La is wide enough to take in part of the neighbours' states, so its weight in the filled states and at the Fermi level can be too high.", "The f shell of La is empty in the free atom, so its count is mixed in from other states, and its weight in the filled states and at the Fermi level depends much on the projection.", "These states are calculated without spin–orbit coupling, which would split Ir 5d."], "values": {"filled_shells": {"La 5d": {"electrons_per_atom": 1.9, "centre_eV": -2.9, "lower_mark_eV": -7.0, "upper_mark_eV": -0.8}, "La 4f": {"electrons_per_atom": 0.2, "centre_eV": -1.81, "lower_mark_eV": -4.3, "upper_mark_eV": -0.5}, "Ru 4d": {"electrons_per_atom": 7.5, "centre_eV": -1.86, "lower_mark_eV": -4.1, "upper_mark_eV": -0.7}, "Ir 5d": {"electrons_per_atom": 8.0, "centre_eV": -2.63, "lower_mark_eV": -4.4, "upper_mark_eV": -1.1}, "Ga 4s": {"electrons_per_atom": 1.1, "centre_eV": -7.09, "lower_mark_eV": -8.5, "upper_mark_eV": -3.3}, "Ga 4p": {"electrons_per_atom": 2.1, "centre_eV": -2.98, "lower_mark_eV": -6.2, "upper_mark_eV": -0.8}}, "states_at_the_fermi_level_per_eV_per_atom": 0.32, "mean_states_per_eV_per_atom_in_ranges_from_the_fermi_level": {"−1.5 to 0 eV": 0.83, "−0.3 to 0 eV": 0.21, "0 to 0.3 eV": 0.51, "0 to 1.5 eV": 0.54}, "shares_at_the_fermi_level_percent": {"La 5d": 33, "Ga 4p": 25, "Ru 4d": 22, "Ir 5d": 9, "Ga 4s": 3, "La 4f": 2, "the rest": 6}, "states_at_the_fermi_level_per_eV_per_atom_of_its_element": {"La 5d": 0.53, "La 4f": 0.034, "Ru 4d": 0.36, "Ir 5d": 0.14, "Ga 4s": 0.02, "Ga 4p": 0.2}}, "structure": {"cell": {"a": 4.413, "c": 9.67}, "sites": [["La", "2a", 0, 0, 0], ["Ru", "2c", 0, 0.5, 0.25], ["Ir", "2d", 0, 0.5, 0.75], ["Ga", "4e", 0, 0, 0.3652]], "relaxed_in": "r²SCAN", "starting_structure": "a calculated one from the Alexandria database"}, "ground_state": {"method": "r²SCAN", "program": "our DFT code", "energy_above_hull_meV_per_atom": 0, "magnetic_order": "none"}, "notes_on_the_results": {"notes": ["Within 1.5 eV of the Fermi level the density of states, per eV and atom and averaged over about 0.1 eV, is highest (1.39) at −0.80 eV. Within 1.5 eV of the Fermi level it is lowest (0.21) at −0.15 eV."]}, "run_times": {"this_property": ["Our DFT code, r²SCAN single point with density of states (5 atoms, 9×9×9 k-mesh, 16×16×16 k-mesh for the density of states): 60 s on 4 vCPUs (AMD EPYC)."]}}